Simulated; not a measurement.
{"formula": "CdZnTe2", "space_group": "R3m", "property": "point defect", "of": {"defect": "F on Te's site", "site": ["Te", "3a", 0, 0, 0.128]}, "method": {"name": "r²SCAN+rVV10 supercell at one k-point, searched from several starting structures in PBEsol, corrected for its size, and set against HSE06's band edges", "program": "VASP 6.6.1, with our DFT code for the band edges and the permittivity, and pydefect 0.10.1 for the correction", "known_error": "Twenty donors' levels were 0.15 eV from measured ones on average, but the seven deeper than 0.1 eV were 0.4 off and the worst 1.4; formation energies were 0.5 eV off for Schottky and Frenkel pairs, nearly all in halides, and a like calculation of neutral oxygen vacancies was 0.8 eV off."}, "notes": ["Charges from +1 to −3 were calculated, in a supercell of 48 atoms whose images lie 11.8 Å apart. There, at one mean-value k-point, away from Γ, VASP relaxed 23 defect structures with PBEsol, and then, with r²SCAN+rVV10, the best at each charge that the defect held. A relaxation stops, often at its first step in the second functional, once it is predicted to gain under 4 meV more in the first or 8 meV in the second, and that gain is counted. One that runs out of steps may have up to 50 meV left. The size correction (after Kumagai and Oba) uses a static permittivity of 10.5 to 10.7 by axis. Of two sites it is on the one that is lowest at a charge of +1, by 0.05 eV in PBEsol. Its other charges were started only there, and on another site its levels may differ.", "F₂ is taken as no richer than at 1000 K and 1 bar, and all else is at 0 K.", "The remaining notes are on the crystal's structure and ground state.", "The gap in r²SCAN+rVV10 is typically 20 to 30% too narrow, by our tests.", "With spin–orbit coupling a gap in r²SCAN+rVV10 is usually too narrow, so it needn't be nearer the real one than the gap without."], "caution": "Some of these results are doubtful; see the notes after them.", "structure": {"cell": {"a": 4.446, "c": 21.933}, "sites": [["Cd", "3a", 0, 0, 0], ["Zn", "3a", 0, 0, 0.4977], ["Te", "3a", 0, 0, 0.128], ["Te", "3a", 0, 0, 0.6176]], "relaxed_in": "r²SCAN+rVV10", "starting_structure": "a calculated one from the Alexandria database"}, "values": {"host_band_gap_eV": 1.69, "stable_charges": [1, -1], "transition_levels": [{"charges": "+1/-1", "above_valence_band_eV": 1.07, "below_conduction_band_eV": 0.62}], "formation_energy_with_fermi_level_at_valence_band_top_eV": {"+1": 0.85, "0": 2.47, "-1": 2.98, "-2": 4.88, "-3": 6.84}, "formation_energy_with_fermi_level_in_mid_gap_eV": 1.69, "growth_for_these_energies": {"favours_the_defect": "most", "chemical_potentials_from_elements_at_0_K_eV": {"F": -3.91, "Te": -1.03}, "in_equilibrium_with": ["the phases into which the crystal would decompose, in its place", "elemental Cd", "solid CdTe from the Materials Project", "solid ZnTe from the Materials Project", "solid ZnF₂ from the Materials Project"]}}, "ground_state": {"method": "r²SCAN+rVV10", "program": "our DFT code", "energy_above_hull_meV_per_atom": 21, "magnetic_order": "none"}, "notes_on_the_results": {"notes": ["Aligned by the mean electrostatic potential, HSE06's valence-band top lies 0.23 eV below r²SCAN+rVV10's, and its conduction-band bottom 0.22 eV above r²SCAN+rVV10's, whose gap is 1.24 eV with the supercell's settings. These values leave out spin–orbit coupling, which narrows the ground state's gap by 0.27 eV. Unless it is said below, a deep level stays put while those edges move, so its depth changes by that edge's shift.", "The level (+1/−1) takes more than one electron at once (negative U), and there the charge 0 lies 0.55 eV higher.", "At a charge of +1, it has 1 Zn at 1.95 Å and 1 Cd at 2.25 Å, where Te had 3 Zn at 2.69 Å and 1 Cd at 2.81 Å (of which 2 Zn are now 4.10 to 4.22 Å away), and lies 1.1 Å off the site, and 2 Zn atoms have moved 0.7 Å away from the defect's site. At a charge of −1, it has 2 Zn at 2.05 Å and 1 Cd at 2.86 Å, where Te had 3 Zn at 2.69 Å and 1 Cd at 2.81 Å (of which 1 Zn is now 3.67 Å away), and lies 1.2 Å off the site, and one Cd atom has moved 1.5 Å towards the defect's site.", "At a charge of −3 it or the atoms near it can rearrange, but the best such structure that was found misses being stable by 0.48 eV where it comes nearest: it has 1 Zn at 1.91 Å and 1 Cd at 2.26 Å, where Te had 3 Zn at 2.69 Å and 1 Cd at 2.81 Å (of which 2 Zn are now 3.76 to 3.86 Å away), and lies 1.9 Å off the site, and one Cd atom has moved 2.1 Å towards the defect's site.", "These energies put the crystal 21 meV per atom above its competing phases of other formulas, which is within the functional's error, so it is taken as level with them, which narrows the chemical potentials' range or fixes them.", "The size correction reaches 1.8 eV, so the energy at a charge of −3 is less sure. Only the nearest neighbours are listed, so longer bonds may be left out.", "The remaining notes are on the crystal's structure and ground state.", "Another structure of this formula, one from the Materials Project in space group I-42d, lies 18 meV per atom below the crystal."]}, "run_times": {"this_property": ["Our DFT code, r²SCAN single point, 2 runs (4 atoms): 6 s (108 k-points) and 7 s (338 k-points) on 4 vCPUs (AMD EPYC).", "Our DFT code, r²SCAN single point with band energies, 3 runs (4 atoms): from 4 s (108 k-points, bands at 3 k-points) to 15 s (196 k-points, bands at 4 k-points) on 4 vCPUs (AMD EPYC), summing to 27 s.", "Our DFT code, HSE06 single point (4 atoms, 108 k-points): 17 s on 16 vCPUs (AMD EPYC).", "Our DFT code, r²SCAN DFPT Γ-point phonons, permittivity and Born charges with their ground state (4 atoms, 196 k-points, 784-point k-mesh for the density and further k-points of its own for the field's response): 33 s on 16 vCPUs (AMD EPYC).", "pydefect, finite-size charge corrections, 23 runs: 2 to 4 s each on 4 vCPUs (AMD EPYC), summing to 64 s.", "Its runs, timed or not, include those on the perfect crystal, and any on an element, but not those behind its hull of competing phases."]}}